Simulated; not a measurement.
{"formula": "KSeF6", "space_group": "R-3m", "property": "magnetic ordering temperature, exchange couplings and magnons", "method": {"name": "r²SCAN linear response, with a classical Monte Carlo", "program": "The DFT code and UppASD 6.0.2", "known_error": "Our tests had too few crystals with such spins to give its error."}, "notes": ["The spins are turned slightly, with all the electrons free to relax, and the energy is mapped on E = −Σ J e·e over pairs of unit vectors, so a positive J favours parallel spins.", "The response is on a k-mesh of 108 points, with 332 empty bands and a smearing of 0.05 eV.", "The Curie–Weiss temperature is much rougher than an ordering temperature, and can have the wrong sign where couplings compete.", "The remaining notes are on the crystal's structure and ground state.", "r²SCAN can choose the wrong magnetic order, or give one to a crystal that really has none."], "caution": "Some of these results are doubtful; see the notes after them.", "values": {"neel_temperature_K": null}, "structure": {"cell": {"a": 7.516, "c": 7.235}, "sites": [["K", "3a", 0, 0, 0], ["Se", "3b", 0, 0, 0.5], ["F", "18h", 0.1133, 0.8867, 0.6493]], "relaxed_in": "r²SCAN", "starting_structure": "a calculated one from the Alexandria database"}, "ground_state": {"method": "r²SCAN", "program": "dft", "energy_above_hull_meV_per_atom": 48, "magnetic_order": "antiferromagnetic"}, "notes_on_the_results": {"notes": ["None of the figures below is given as a value, since its spins lie on molecules or small clusters, whose atoms turn together, and the model takes each atom for a spin of its own.", "In this calculation it is an insulator. Its spins are Se 0.21 and F 0.12 μB, as the DFT code shares out the whole cell's spin among its atoms, which gives them much of what they induce around them.", "The chief couplings in meV, each with the first atom's number of such neighbours and how their spins lie: Se–F +30.8 (6 at 1.83 Å, parallel); F–F +7.9 (2 at 2.55 Å, parallel), +8.2 (2 at 2.62 Å, parallel), −0.08 (2 at 2.88 Å, half opposed), +0.10 (1 at 3.00 Å, opposed), 0.00 (4 at 3.46 Å, half opposed), +10.7 (1 at 3.66 Å, parallel).", "All of one atom's couplings add up to: Se +187, F +74.2 meV. In such a sum each counts as positive where it favours this order. The model fades them out between 7 and 14 Å, and each sum is of the faded ones, though the chief couplings are given whole. In the model, parallel spins lie 1.1 meV per spin above this order, with the structure held.", "This order isn't quite stable in the model, but cooling it in UppASD finds nothing that is lower by a thousandth of its energy.", "In a classical Monte Carlo (UppASD) it is disordered even at a twenty-fifth of the 391 K of mean field, so no ordering temperature or magnons are given. Its couplings of over a twentieth of the strongest join the spins only into small groups. The Curie–Weiss temperature is +377 K for these classical spins.", "With the same couplings, quantum spins that all had one S would have mean-field and Curie–Weiss temperatures (S + 1)/S times as large as these classical ones. But the model's moments differ in size, and if the real spins do too, no such factor holds.", "The remaining notes are on the crystal's structure and ground state.", "Where a spin is spread over several atoms, as here, the gap in r²SCAN was typically about half of HSE06's in our tests."]}, "run_times": {"this_property": ["r²SCAN single point (32 atoms, 36 k-points, spin-polarised, light settings): 9 s on 16 vCPUs (Intel Xeon).", "r²SCAN single point with exchange couplings (32 atoms, 108 k-points, spin-polarised): 47 min on 16 vCPUs (Intel Xeon).", "UppASD, classical Heisenberg Monte Carlo temperature scan with the model's ground state and spin waves (28 spins and 9,508 couplings per cell, supercells of some thousands of spins): 16 s on 16 vCPUs (AMD EPYC).", "Together these used 13 vCPU-hours."]}}